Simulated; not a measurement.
{"formula": "Gd2Mo3O12", "space_group": "P-42_1m", "property": "core-level binding energy in X-ray photoemission", "of": {"line": "O 1s"}, "method": {"name": "HSE06 without the valence electrons' spin–orbit coupling, with a core electron taken out of one atom in a supercell of 68 atoms, and the valence electrons relaxed (ΔSCF)", "program": "dft", "known_error": "In our tests without moments, this calculation in HSE06 missed 25 measured lines of B to Ti by 0.45 eV on average, mostly on the low side."}, "notes": ["The spins were started in the crystal's antiferromagnetic order.", "Counted from the valence band's top, an energy tells as much of that top as of the atom's charge, and a spectrum that is counted from the Fermi level would lie higher.", "The sites of O are numbered as the structure lists them, and a value without a site is the mean over its atoms.", "The energies are the calculation's own, with no measured line to set their scale. In the supercell, the DFT code's search for a lower state of the electrons was off. Satellites, vibrations and surfaces are left out.", "The remaining notes are on the crystal's structure and ground state.", "A real form can lie above another if it is made at high pressure or temperature. DFT can also misrank two forms, as r²SCAN puts rutile above anatase, and hcp Co above bcc.", "In a wide-gap oxide of Ti, V, Nb, Ta, Mo or W, the gap in r²SCAN is typically 0 to 15% below the measured edge of absorption, by our tests.", "r²SCAN can choose the wrong magnetic order, or give one to a crystal that really has none."], "caution": "The crystal's structure or ground state is in some doubt; see the notes after the results.", "values": {"binding_energy_from_the_valence_band_top_eV": 526.57, "binding_energy_from_the_valence_band_top_by_site_eV": {"O1": 526.64, "O2": 526.72, "O3": 526.67, "O4": 526.36}, "counted_from": "the valence band's top"}, "structure": {"cell": {"a": 7.437, "c": 10.67}, "sites": [["Gd", "4e", 0.1875, 0.6875, 0.2615], ["Mo", "2a", 0, 0, 0], ["Mo", "4e", 0.2076, 0.7076, 0.6445], ["O", "4e", 0.1952, 0.6952, 0.4807], ["O", "4e", 0.3726, 0.8726, 0.6899], ["O", "8f", 0.0019, 0.2255, 0.7038], ["O", "8f", 0.0404, 0.8113, 0.0958]], "relaxed_in": "r²SCAN", "starting_structure": "a calculated one from the Materials Project"}, "ground_state": {"method": "r²SCAN", "program": "dft", "energy_above_hull_meV_per_atom": 10, "magnetic_order": "antiferromagnetic", "kind_of_order_is_decided_in_this_method": false}, "notes_on_the_results": {"notes": ["The same calculation in plain r²SCAN gives a mean of 527.96 eV. Part of that difference is the core's own, and alike in all of the element's crystals.", "The hole leaves the supercell charged. The DFT code adds 0.54 eV for its periodic images, with the electrons' permittivity of 3.5 to 3.7 that it gives in PBEsol+U.", "The remaining notes are on the crystal's structure and ground state.", "The crystal lies 10 meV per atom above another structure of this formula, a measured one (COD 4002087) in space group C2/c.", "The magnetic order is undecided, since the lowest states are too close to rank with confidence."]}, "run_times": {"this_property": ["HSE06 single point (34 atoms, 8 k-points, spin-polarised): 1.9 min on 16 vCPUs (Intel Xeon).", "PBEsol+U DFPT permittivity and Born charges with their ground state (34 atoms, 3×3×3 k-mesh, 4×4×4 k-mesh for the field's response in a reduced basis, spin-polarised): 9.1 min on 16 vCPUs (AMD EPYC).", "pydefect, image-charge correction: 2 s on 4 vCPUs (Intel Xeon).", "HSE06 ΔSCF core-level binding energy from a ground state and a core-hole run, 4 runs (68 atoms, 4 k-points, spin-polarised): 41 to 65 min each on 32 vCPUs (AMD EPYC), summing to 3.5 h.", "r²SCAN single point (34 atoms, 8 k-points, spin-polarised): 20 s on 4 vCPUs (AMD EPYC).", "r²SCAN ΔSCF core-level binding energy from a ground state and a core-hole run, 4 runs (68 atoms, 4 k-points, spin-polarised): 86 s to 1.9 min each on 16 vCPUs (AMD EPYC), summing to 6.5 min.", "Together these used 116 vCPU-hours."]}}